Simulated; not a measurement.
{"formula": "Y3ScO6", "space_group": "Cmc2_1", "property": "Seebeck coefficient against doping and temperature", "of": {"carriers": "holes"}, "method": {"name": "Boltzmann equation at a constant relaxation time, on r²SCAN's bands with spin–orbit coupling", "program": "The DFT code and BoltzTraP2 26.3.1", "known_error": "In our only tests with gaps over 1 eV in r²SCAN, on three oxides and TiCoSb, whose gaps reach 2.2 eV, it fell short of all 14 measured coefficients, typically by a third."}, "notes": ["BoltzTraP2 interpolated the bands from 101 k-points that symmetry leaves distinct, and misses further points near the edges by about 1 meV.", "Each mass is that of one parabolic band with as many holes and the same conductivity or Seebeck coefficient.", "The values without an axis are for grains of all orientations side by side.", "While one sign of carrier conducts, the coefficient depends on how the relaxation time changes with energy, and not on its length. The second set of values has scattering in proportion to the density of states, which in doped crystals missed measurements by more, nearly always falling short, and sometimes had the wrong sign.", "Doping only moves the Fermi level in the static crystal's bands, which is crude at 10²¹ per cm³. Phonon drag and polarons are left out, and whether the crystal can be so doped or so heated isn't calculated.", "The remaining notes are on the crystal's structure and ground state.", "The gap in r²SCAN is typically 20 to 30% too narrow, by our tests."], "caution": "Some of these results are doubtful; see the notes after them.", "structure": {"cell": {"a": 8.909, "b": 10.938, "c": 5.533}, "sites": [["Y", "4a", 0, 0.1028, 0], ["Y", "8b", 0.1998, 0.3874, 0.053], ["Sc", "4a", 0, 0.3388, 0.57], ["O", "4a", 0, 0.2775, 0.2254], ["O", "4a", 0, 0.4825, 0.8346], ["O", "8b", 0.1557, 0.2477, 0.7494], ["O", "8b", 0.1608, 0.0147, 0.2743]], "relaxed_in": "r²SCAN", "starting_structure": "a calculated one from the Alexandria database"}, "values": {"net_doping_per_cm3": [1e+18, 1e+19, 1e+20, 1e+21], "seebeck_coefficient_microvolt_per_K": {"300 K": [680, 482, 283, 85], "600 K": [743, 544, 346, 155], "900 K": [796, 597, 400, 208]}, "seebeck_coefficient_with_scattering_by_density_of_states_microvolt_per_K": {"300 K": [672, 474, 277, 78], "600 K": [717, 518, 320, 115], "900 K": [751, 553, 354, 154]}, "seebeck_coefficient_by_axis_microvolt_per_K": {"a": {"300 K": [667, 469, 270, 84], "600 K": [789, 591, 396, 228], "900 K": [870, 672, 474, 286]}, "b": {"300 K": [684, 486, 286, 82], "600 K": [782, 583, 387, 212], "900 K": [856, 658, 461, 273]}, "c": {"300 K": [680, 482, 284, 86], "600 K": [736, 538, 339, 143], "900 K": [780, 582, 384, 189]}}, "conductivity_over_relaxation_time_1e18_per_ohm_m_s": {"300 K": [0.011, 0.11, 1.1, 9.5], "600 K": [0.0085, 0.085, 0.84, 7.4], "900 K": [0.0063, 0.062, 0.62, 5.5]}, "conductivity_over_relaxation_time_by_axis_1e18_per_ohm_m_s": {"a": {"300 K": [0.0018, 0.018, 0.18, 1.3], "600 K": [0.0015, 0.015, 0.15, 1.4], "900 K": [0.0015, 0.015, 0.15, 1.5]}, "b": {"300 K": [0.0024, 0.024, 0.24, 2.1], "600 K": [0.0021, 0.021, 0.21, 2.0], "900 K": [0.002, 0.02, 0.2, 2.0]}, "c": {"300 K": [0.029, 0.29, 2.8, 25], "600 K": [0.022, 0.22, 2.2, 19], "900 K": [0.015, 0.15, 1.5, 13]}}, "fermi_level_below_the_valence_band_top_eV": {"300 K": [-0.15, -0.09, -0.03, 0.06], "600 K": [-0.35, -0.23, -0.11, 0.03], "900 K": [-0.57, -0.4, -0.22, -0.02]}, "conductivity_mass_in_electron_masses": {"300 K": [2.6, 2.6, 2.6, 3.0], "600 K": [3.3, 3.3, 3.3, 3.8], "900 K": [4.5, 4.5, 4.6, 5.1]}, "seebeck_mass_in_electron_masses": {"300 K": [4.2, 4.2, 4.1, 3.0], "600 K": [3.5, 3.4, 3.4, 3.2], "900 K": [3.5, 3.5, 3.5, 3.4]}, "highest_power_factor_over_relaxation_time_1e10_W_per_m_K2_s": {"300 K": 11, "600 K": 18, "900 K": 24}, "doping_at_that_power_factor_per_cm3": {"300 K": 3e+20, "600 K": 7e+20, "900 K": 1e+21}, "seebeck_coefficient_at_that_power_factor_microvolt_per_K": {"300 K": 180, "600 K": 179, "900 K": 208}, "gap_of_these_bands_eV": 4.3}, "ground_state": {"method": "r²SCAN", "program": "dft", "energy_above_hull_meV_per_atom": 66, "magnetic_order": "none"}, "notes_on_the_results": {"notes": ["The bands have a gap of 4.30 eV, against a gap of 4.30 eV without spin–orbit coupling.", "Within 0.3 eV of their top, the valence bands have maxima at the zone-boundary point k = (0, 1, 0) (one valley), at the zone-boundary point k = (0.5, 0.5, 0) (one valley, 0.16 eV lower), at the zone-boundary point k = (0, 1, 0) (one valley, 0.16 eV lower), at the zone-boundary point k = (0, 1, 0) (one valley, 0.19 eV lower) and further off at other points. Here k is in the reciprocal axes of the conventional cell. Valleys with a barrier of under 15 meV between them count as one.", "The highest power factor is sought among the dopings of 10¹⁷ to 10²¹ per cm³ that give the coefficient the carriers' own sign, and leave the Fermi level within 0.5 eV of the gap. At 900 K it is still rising at one of those limits.", "The remaining notes are on the crystal's structure and ground state.", "The crystal lies 66 meV per atom above another structure of this formula, one built by analogy with a form of Ho₃ScO₆, in space group R-3."]}, "run_times": {"this_property": ["r²SCAN+SOC single point with band energies, 2 runs (20 atoms, 36 k-points): 33 s (bands at 39 k-points) and 63 s (bands at 86 k-points) on 16 vCPUs (AMD EPYC).", "BoltzTraP2, band interpolation and Boltzmann transport (20 atoms, 38 bands, 101 irreducible k-points): 10 s on 4 vCPUs (AMD EPYC).", "BoltzTraP2, band interpolation and search for valleys (20 atoms, 38 bands, 101 irreducible k-points): 3 s on 4 vCPUs (AMD EPYC).", "Together these used 26 vCPU-minutes."]}}